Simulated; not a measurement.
{"formula": "Sr2SnS4", "space_group": "Ama2", "property": "point defect", "of": {"defect": "interstitial H"}, "method": {"name": "DD-RSH-CAM supercell at one k-point, with the atoms held where r²SCAN+rVV10 left them after a search in PBEsol, and corrected for its size", "program": "VASP 6.6.1, with our DFT code for the band gap and the permittivities, and pydefect 0.10.1 for the correction", "known_error": "Hydrogen's levels were 0.13 eV from measured ones on average in eight semiconductors, though in wide gaps it came out deep where a shallow state is also seen."}, "notes": ["Charges from +1 to −1 were calculated, in a supercell of 56 atoms whose images lie 12.3 Å apart. There, at one mean-value k-point, away from Γ, VASP relaxed eleven defect structures with PBEsol, and then, with r²SCAN+rVV10, the best at each charge that the defect held. A relaxation stops, often at its first step in the second functional, once it is predicted to gain under 4 meV more in the first or 8 meV in the second, and that gain is counted. One that runs out of steps may have up to 50 meV left. The size correction (after Kumagai and Oba) uses a static permittivity of 10.5 to 11.2 by axis.", "Only its likeliest places were calculated, so a lower one may have been missed. Only the nearest neighbours are listed, so longer bonds may be left out.", "The remaining notes are on the crystal's structure and ground state.", "The gap in r²SCAN+rVV10 is typically 20 to 30% too narrow, by our tests."], "values": {"host_band_gap_eV": 4.31, "stable_charges": [1, -1], "transition_levels": [{"charges": "+1/-1", "above_valence_band_eV": 2.97, "below_conduction_band_eV": 1.35}]}, "structure": {"cell": {"a": 9.981, "b": 10.312, "c": 7.269}, "sites": [["Sr", "4a", 0, 0, 0], ["Sr", "4b", 0.25, 0.1912, 0.4607], ["Sn", "4b", 0.25, 0.2773, 0.9725], ["S", "4b", 0.25, 0.0701, 0.8145], ["S", "4b", 0.25, 0.4396, 0.7378], ["S", "8c", 0.0546, 0.2742, 0.1646]], "relaxed_in": "r²SCAN+rVV10", "starting_structure": "a measured one from the Crystallography Open Database"}, "ground_state": {"method": "r²SCAN+rVV10", "program": "our DFT code", "energy_above_hull_meV_per_atom": 20, "magnetic_order": "none"}, "notes_on_the_results": {"notes": ["VASP then ran DD-RSH-CAM on three of the defect's structures and on the perfect cell, with the atoms held. Those are the states that were stable in r²SCAN or might become so, and the hybrid hasn't tested any other charge. The valence-band top is the perfect cell's highest level, moved by r²SCAN's step from its k-point to the true top, and the gap of 4.3 eV is DD-RSH-CAM's by our DFT code. These values leave out spin–orbit coupling, which narrows the ground state's gap by 0.02 eV. DD-RSH-CAM's share of exact exchange falls from 100% at short range to 21% at long range, which is the inverse of the crystal's electronic permittivity, and is half way between at 0.4 Å.", "As the Fermi level rises through the gap, the defect's charge goes from +1 to −1. (+1/−1) lies 2.97 eV above the valence-band top and 1.35 eV below the conduction-band bottom. It takes more than one electron at once (negative U), and there the charge 0 lies 0.32 eV higher.", "Counting from the valence-band top, the study from r²SCAN+rVV10's energies, in HSE06's gap of 3.6 eV, has (+1/−1) at 2.44 eV. That puts (+1/−1) 1.17 eV below HSE06's conduction-band bottom.", "At a charge of +1, it has 1 S at 1.37 Å. At a charge of −1, it has 1 Sn at 1.75 Å and 1 Sr at 2.27 Å."]}, "run_times": {"this_property": ["Our DFT code, r²SCAN DFPT permittivity and Born charges with their ground state (14 atoms, 32 k-points, further k-points of its own for the field's response): 15 s on 16 vCPUs (AMD EPYC).", "Our DFT code, RPA@r²SCAN dielectric matrix at one q-point with its ground state (14 atoms, 3 k-points, 1,560 empty bands, 150 eV screening cutoff): 67 s on 16 vCPUs (AMD EPYC).", "Our DFT code, DD-RSH-CAM single point (14 atoms, 18 k-points): 62 s on 16 vCPUs (AMD EPYC).", "Our DFT code, DD-RSH-CAM's screened stand-in single point with band energies (14 atoms, 18 k-points, bands at 2 k-points): 53 s on 16 vCPUs (AMD EPYC).", "Our DFT code, r²SCAN single point, 2 runs (14 atoms): 14 s (32 k-points) and 26 s (108 k-points) on 4 vCPUs (AMD EPYC).", "Our DFT code, r²SCAN single point with band energies (14 atoms, 32 k-points, bands at 55 k-points): 16 s on 16 vCPUs (AMD EPYC).", "Our DFT code, r²SCAN single point with band energies (14 atoms, 32 k-points, bands at 15 k-points): 21 s on 4 vCPUs (AMD EPYC).", "Our DFT code, HSE06 single point with band energies (14 atoms, 18 k-points, bands at 2 k-points): 54 s on 16 vCPUs (AMD EPYC).", "Our DFT code, r²SCAN single point with band energies (14 atoms, 63 k-points, bands at 4 k-points): 15 s on 4 vCPUs (AMD EPYC).", "Our DFT code, r²SCAN DFPT Γ-point phonons, permittivity and Born charges with their ground state (14 atoms, 32 k-points, further k-points of its own for the field's response): 35 s on 16 vCPUs (AMD EPYC).", "pydefect, finite-size charge corrections, 13 runs: 2 to 3 s each on 4 vCPUs, summing to 27 s.", "Its runs, timed or not, include those on the perfect crystal, and the semilocal search for the defect's structures."]}}